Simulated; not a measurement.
{"formula": "Sc2Ni3Cu", "space_group": "P6_3/mmc", "property": "electric field gradients and quadrupole couplings", "method": {"name": "r²SCAN", "program": "our DFT code", "known_error": "In our tests on 74 crystals, 83 quadrupole couplings of various elements lay typically 10% from the measured ones, and within 25% four times in five, though small ones can be far off."}, "notes": ["The gradients are for atoms at rest. Vzz is the tensor's principal value of largest size. A coupling is the size of eQVzz/h, for the isotope's tabulated quadrupole moment Q (Stone, IAEA, INDC(NDS)-0833, 2021).", "The gradient at Ni is less sure than the known error says. In our repeats of gradients over 0.3 × 10²¹ V/m² that passed our other checks, our DFT code's and VASP's sizes differed by over a quarter at 17 of 48 sites of Ni and 12 of 44 of Ir, against 4% of all others."], "caution": "Some of these results are doubtful; see the notes after them.", "values": {"sites": {"Sc": {"Vzz_1e21_V_per_m2": 0.03}, "Ni": {"Vzz_1e21_V_per_m2": -3.44, "asymmetry": 0.11, "isotope": "61Ni", "quadrupole_coupling_size_MHz": 13.5, "highest_NQR_line_MHz": 6.74}, "Cu": {"Vzz_1e21_V_per_m2": -3.62, "asymmetry": 0.0, "Vzz_axis": "along c", "isotope": "63Cu", "quadrupole_coupling_size_MHz": 19.2, "highest_NQR_line_MHz": 9.62}}}, "structure": {"cell": {"a": 4.931, "c": 7.807}, "sites": [["Sc", "4f", "1/3", "2/3", 0.0611], ["Ni", "6h", 0.8315, 0.663, 0.25], ["Cu", "2a", 0, 0, 0]], "relaxed_in": "r²SCAN", "starting_structure": "a calculated one from the Alexandria database"}, "ground_state": {"method": "r²SCAN", "program": "our DFT code", "energy_above_hull_meV_per_atom": 0, "magnetic_order": "none"}, "notes_on_the_results": {"notes": ["By Löwdin's projections, Cu's d orbitals hold 9.70 electrons, and dxy + dx²−y² − (dxz + dyz)/2 − dz² is 0.00, with z along the axis of Vzz. These counts move charge from anions to cations, so they compare only between sites with like neighbours, and to about 0.03 electron. A positive imbalance makes Vzz more positive, but uneven p orbitals, which aren't counted, often outweigh it.", "At Sc and Ni, a coarser mesh of k-points may change the gradient by up to a quarter, or by 0.04 × 10²¹ V/m² where it is small.", "At Sc the asymmetry comes out as 0.00, and 45Sc's coupling and highest NQR line as 0.163 and 0.035 MHz. Only Vzz is given as a value, and it shows only that the gradient is near zero, since in a metal so small a one may be mostly the k-mesh's noise."]}, "run_times": {"this_property": ["Our DFT code, r²SCAN single point with electric field gradients (12 atoms, 1,352 k-points): 16 s on 16 vCPUs (AMD EPYC).", "Our DFT code, r²SCAN single point with electric field gradients (12 atoms, 700 k-points): 32 s on 4 vCPUs (AMD EPYC).", "Our DFT code, r²SCAN single point (12 atoms, 700 k-points): 34 s on 4 vCPUs (AMD EPYC).", "Together these used 8.7 vCPU-minutes."]}}